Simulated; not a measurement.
{"formula": "Ge3As2Te6", "space_group": "R-3m", "property": "a calculation that gave no result", "of": {"calculation": "the dielectric response"}, "method": {"name": "the dielectric response, for the crystal as relaxed in r²SCAN+rVV10", "program": "dft"}, "notes": ["The remaining notes are on the crystal's structure and ground state.", "The ground state's two gaps alone don't show whether spin–orbit coupling has inverted the bands.", "With spin–orbit coupling a gap in r²SCAN+rVV10 is usually too narrow, unless the bands are inverted, so it needn't be nearer the real one than the gap without."], "caution": "The crystal's structure or ground state is in some doubt; see the notes after the results.", "structure": {"cell": {"a": 4.131, "c": 60.533}, "sites": [["Ge", "3a", 0, 0, 0], ["Ge", "6c", 0, 0, 0.2755], ["As", "6c", 0, 0, 0.4498], ["Te", "6c", 0, 0, 0.0859], ["Te", "6c", 0, 0, 0.1916], ["Te", "6c", 0, 0, 0.362]], "relaxed_in": "r²SCAN+rVV10", "starting_structure": "a calculated one from the Materials Project"}, "ground_state": {"method": "r²SCAN+rVV10", "program": "dft", "energy_above_hull_meV_per_atom": 33, "magnetic_order": "none"}, "notes_on_the_results": {"notes": ["The response to a field would need more k-points than we allow for this cell.", "The remaining notes are on the crystal's structure and ground state.", "In r²SCAN+rVV10, a gap as narrow as this crystal's is often half the real one, or less."]}, "run_times": {"this_calculation": ["r²SCAN+rVV10 finite-difference Γ-point phonons with their ground state (11 atoms, 169 k-points): 5.9 min on 16 vCPUs (AMD EPYC).", "r²SCAN DFPT permittivity and Born charges with their ground state (11 atoms, 169 k-points, 1,176-point k-mesh for the field's response in a reduced basis): 14 min on 32 vCPUs (Intel Xeon).", "r²SCAN DFPT permittivity and Born charges with their ground state (11 atoms, 529 k-points): 42 min on 16 vCPUs (Intel Xeon).", "Together these used 20 vCPU-hours."]}}